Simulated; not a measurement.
{"formula": "C10H9N3", "space_group": "P-1", "property": "electric field gradients and quadrupole couplings", "method": {"name": "r²SCAN+rVV10", "program": "dft", "known_error": "In our tests on 74 crystals, 83 quadrupole couplings of various elements lay typically 10% from the measured ones, and within 25% four times in five, though small ones can be far off."}, "notes": ["The gradients are for atoms at rest. Vzz is the tensor's principal value of largest size. A coupling is the size of eQVzz/h, for the isotope's tabulated quadrupole moment Q (Stone, IAEA, INDC(NDS)-0833, 2021). A site's number counts its element's sites in the structure's order.", "Our tests had no ²H, and no ¹⁴N in a molecule. Where water or a CH₃, NH₃ or NH₄ group turns, a measured coupling is an average, and can be far smaller.", "The remaining notes are on the crystal's structure and ground state.", "In a crystal of molecules, the gap in r²SCAN+rVV10 was typically 35 to 45% narrower than by G₀W₀ in our tests."], "caution": "Some of these results are doubtful; see the notes after them.", "values": {"sites": {"C1": {"Vzz_1e21_V_per_m2": 3.42, "asymmetry": 0.3}, "C2": {"Vzz_1e21_V_per_m2": -2.43, "asymmetry": 0.95}, "C3": {"Vzz_1e21_V_per_m2": 3.21, "asymmetry": 0.14}, "C4": {"Vzz_1e21_V_per_m2": -1.46, "asymmetry": 0.6}, "C5": {"Vzz_1e21_V_per_m2": 1.24, "asymmetry": 0.76}, "C6": {"Vzz_1e21_V_per_m2": 2.17, "asymmetry": 0.59}, "C7": {"Vzz_1e21_V_per_m2": -3.8, "asymmetry": 0.08}, "C8": {"Vzz_1e21_V_per_m2": 3.41, "asymmetry": 0.28}, "C9": {"Vzz_1e21_V_per_m2": -3.59, "asymmetry": 0.07}, "C10": {"Vzz_1e21_V_per_m2": 3.49, "asymmetry": 0.11}, "H1": {"Vzz_1e21_V_per_m2": 2.73, "asymmetry": 0.08, "isotope": "2H", "quadrupole_coupling_size_MHz": 0.188, "highest_NQR_line_MHz": 0.145}, "H2": {"Vzz_1e21_V_per_m2": 2.69, "asymmetry": 0.07, "isotope": "2H", "quadrupole_coupling_size_MHz": 0.186, "highest_NQR_line_MHz": 0.143}, "H3": {"Vzz_1e21_V_per_m2": 2.73, "asymmetry": 0.06, "isotope": "2H", "quadrupole_coupling_size_MHz": 0.189, "highest_NQR_line_MHz": 0.144}, "H4": {"Vzz_1e21_V_per_m2": 2.75, "asymmetry": 0.09, "isotope": "2H", "quadrupole_coupling_size_MHz": 0.19, "highest_NQR_line_MHz": 0.147}, "H5": {"Vzz_1e21_V_per_m2": 2.8, "asymmetry": 0.1, "isotope": "2H", "quadrupole_coupling_size_MHz": 0.193, "highest_NQR_line_MHz": 0.15}, "H6": {"Vzz_1e21_V_per_m2": 2.74, "asymmetry": 0.08, "isotope": "2H", "quadrupole_coupling_size_MHz": 0.19, "highest_NQR_line_MHz": 0.146}, "H7": {"Vzz_1e21_V_per_m2": 2.76, "asymmetry": 0.07, "isotope": "2H", "quadrupole_coupling_size_MHz": 0.19, "highest_NQR_line_MHz": 0.146}, "H8": {"Vzz_1e21_V_per_m2": 2.69, "asymmetry": 0.08, "isotope": "2H", "quadrupole_coupling_size_MHz": 0.186, "highest_NQR_line_MHz": 0.143}, "H9": {"Vzz_1e21_V_per_m2": 2.72, "asymmetry": 0.09, "isotope": "2H", "quadrupole_coupling_size_MHz": 0.188, "highest_NQR_line_MHz": 0.145}, "N1": {"Vzz_1e21_V_per_m2": -9.55, "asymmetry": 0.04, "Vzz_axis": "at 89° to its shortest bond (to C)", "isotope": "14N", "quadrupole_coupling_size_MHz": 4.72, "highest_NQR_line_MHz": 3.59}, "N2": {"Vzz_1e21_V_per_m2": -7.45, "asymmetry": 0.31, "Vzz_axis": "towards a neighbouring C", "isotope": "14N", "quadrupole_coupling_size_MHz": 3.68, "highest_NQR_line_MHz": 3.05}, "N3": {"Vzz_1e21_V_per_m2": -7.56, "asymmetry": 0.25, "Vzz_axis": "towards a neighbouring C", "isotope": "14N", "quadrupole_coupling_size_MHz": 3.74, "highest_NQR_line_MHz": 3.04}}}, "structure": {"cell": {"a": 7.888, "b": 7.828, "c": 8.062, "alpha": 82.54, "beta": 62.74, "gamma": 73.92}, "sites": [["C", "2i", 0.063, 0.1936, 0.3406], ["C", "2i", 0.0649, 0.9294, 0.2079], ["C", "2i", 0.0846, 0.637, 0.106], ["C", "2i", 0.1422, 0.7425, 0.5974], ["C", "2i", 0.1437, 1.0045, 0.7271], ["C", "2i", 0.1617, 0.036, 0.2467], ["C", "2i", 0.2423, 0.5803, 0.4992], ["C", "2i", 0.243, 0.8428, 0.6318], ["C", "2i", 0.2638, 0.0879, 0.7597], ["C", "2i", 0.3853, 0.735, 0.0208], ["H", "2i", 0.0441, 0.3711, 0.7631], ["H", "2i", 0.0427, 0.6586, -0.0085], ["H", "2i", 0.143, 0.2684, 0.3702], ["H", "2i", 0.1937, 0.5104, 0.0843], ["H", "2i", 0.3172, 0.9873, 0.2083], ["H", "2i", 0.4002, 0.7953, 0.586], ["H", "2i", 0.4355, 0.8549, 0.9611], ["H", "2i", 0.4485, 0.6754, 0.1167], ["H", "2i", 0.4375, 0.6436, 0.9071], ["N", "2i", 0.171, 0.7755, 0.1141], ["N", "2i", 0.3181, 0.4461, 0.4198], ["N", "2i", 0.3725, 0.1445, 0.7829]], "relaxed_in": "r²SCAN+rVV10", "starting_structure": "a measured one from the Crystallography Open Database"}, "ground_state": {"method": "r²SCAN+rVV10", "program": "dft", "energy_above_hull_meV_per_atom": 256, "magnetic_order": "none"}, "notes_on_the_results": {"notes": ["By Löwdin's projections, N1's p orbital along the axis of Vzz holds 1.58 electrons, and the two across it 1.17 each on average; N2's p orbital along the axis of Vzz holds 1.48 electrons, and the two across it 1.14 each on average; N3's p orbital along the axis of Vzz holds 1.49 electrons, and the two across it 1.12 each on average. These counts move charge from anions to cations, so they compare only between sites with like neighbours, and to about 0.03 electron. In our tests such counts followed large changes of a gradient, but not always those of about 10%.", "Where the asymmetry is near 1, Vzz's sign and axis say little.", "The remaining notes are on the crystal's structure and ground state.", "Its volume ends 7% smaller than in the measured structure from which it began. The calculation leaves out thermal and zero-point expansion."]}, "run_times": {"this_property": ["r²SCAN+rVV10 single point with electric field gradients (44 atoms, 120 k-points): 21 s on 16 vCPUs (AMD EPYC).", "r²SCAN+rVV10 single point (44 atoms, 120 k-points): 30 s on 16 vCPUs (AMD EPYC).", "Together these used 14 vCPU-minutes."]}}